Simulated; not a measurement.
{"formula": "BaGa2I6", "space_group": "R3", "property": "Bader charges", "method": {"name": "r²SCAN+rVV10, with Bader's analysis of the density", "program": "our DFT code", "known_error": "In our tests on over 100 crystals, our DFT code's and VASP's mean charges of an element differed by 0.01 e in the median, and by about 0.3 e at most, in perchlorates, where our DFT code's match a calculation with all the electrons."}, "notes": ["A Bader charge is not an oxidation state: in a salt it's usually smaller, and in an alloy it also counts how the atoms share the space.", "Our own script averages the atoms' charges, and gives any maximum of the density on a bond between two like atoms of a non-metal or metalloid to those atoms.", "The values leave out spin–orbit coupling.", "The remaining notes are on the crystal's structure and ground state.", "The gap of a halide in r²SCAN+rVV10 is typically 25 to 35% too narrow, by our tests."], "structure": {"cell": {"a": 7.591, "c": 23.478}, "sites": [["Ba", "3a", 0, 0, 0], ["Ga", "3a", 0, 0, 0.2804], ["Ga", "3a", 0, 0, 0.3831], ["I", "9b", 0.002, 0.3602, 0.0912], ["I", "9b", 0.008, 0.654, 0.9053]], "relaxed_in": "r²SCAN+rVV10", "starting_structure": "a calculated one from the Open Quantum Materials Database"}, "values": {"mean_charges_e": {"Ba": 1.52, "Ga": 0.73, "I": -0.5}, "mean_basin_volumes_Å3": {"Ba": 30.2, "Ga": 17.8, "I": 53.1}}, "ground_state": {"method": "r²SCAN+rVV10", "program": "our DFT code", "energy_above_hull_meV_per_atom": 5, "magnetic_order": "none"}, "run_times": {"this_property": ["Our DFT code, r²SCAN+rVV10 single point with Bader charges (9 atoms, 100 k-points): 69 s on 4 vCPUs (Intel Xeon)."]}}